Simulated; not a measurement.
{"molecule": "BH2(SiMe3)", "what": "The cross section and rate for the ionisation of (trimethylsilyl)borane by electrons, with its polarisability, in the gas", "formula": "C3H11BSi", "ligands": {"SiMe3": "trimethylsilyl"}, "about": "Each species is calculated as one molecule in vacuum, in its lowest form found. Molecules are chosen to fill series, and some have never been made.", "series": ["The ions of MH2(SiMe3), in the gas", "The ions of B(SiMe3)X2, in the gas", "The ions of BH2X, in the gas"], "method": {"structure": "The lowest form found of the neutral, a singlet, from starts that the learned potential OrbMol-v2 proposed. It was relaxed in ωB97X-D3(BJ), in PySCF.", "cross_section": "The binary-encounter-Bethe (BEB) model of Kim and Rudd (Phys. Rev. A 50, 3954), a formula with no fitted constant, on the binding and kinetic energies of Hartree–Fock orbitals from PySCF 2.15.1. Those are in def2-TZVP. The level with the largest share (98%) of the orbital that ωB97X-D3(BJ)'s ion lacks is moved to ωB97M-V's vertical ionisation energy, as is any that lies above that, and the others keep Hartree–Fock's energies, which are often too deep. The rates depend strongly on those levels, so they're rougher than the peak. It's the total over all the ions that a collision gives, but leaves out excitation followed by autoionisation. Orbitals of like energies are listed together. Atoms beyond Ne have that basis uncontracted, and SBKJC core potentials, after Huo and Kim (Chem. Phys. Lett. 319, 576). Ionisation from those cores is left out.", "on_G₀W₀'s_levels": "The same sum, on ωB97X-D3(BJ)'s orbitals in that basis, with their binding energies from PySCF's G₀W₀ (density-fitted, by analytic continuation), and with no level moved. Each estimates a band of the photoelectron spectrum, without spin–orbit coupling, though beyond about 20 eV a real band often breaks up into satellites. Levels that DFT puts deeper than 40 eV only keep DFT's energies, and are marked so. A level's make-up is Löwdin's, in the free atoms' orbitals.", "dipole_and_polarisability": "ωB97M-V without its VV10 term, in PySCF, with all electrons in x2c-TZVPPall and diffuse functions. The polarisability is the electronic part alone, from the dipole in small static fields."}, "checks_against_measurements": ["On 13 measured peak cross sections of main-group molecules (etchants, CO2 and halides of Si, Ga, Ge and Sn), BEB on Hartree–Fock's levels is off by a mean of 1.54 Å² (20.6%), and it misses the limits that were set beforehand (20% in values, 50% in their differences, and 85% of those with the right sign). Its mean signed error is -9.8%, and its largest is 3.71 Å². Its differences between related molecules are 38% off, and 10 of the 11 that are clearly not zero have the right sign. On those 13, BEB on G₀W₀'s levels is off by 22.7%, and misses the limits too. On 7 more (alcohols, oxides of nitrogen and C2H2), which are too few to judge, the two are off by 12.5% and 20.6%, or 16.1% and 19.5% with a rough value for SiMe4.", "The rates, and the cross sections away from the peak, aren't checked.", "On 240 measured photoelectron bands up to 20 eV, of 50 small closed-shell molecules with no metal (matched in order), G₀W₀ is off by a mean of 0.24 eV (1.6%) and at most 1.0 eV, which passes the limit of 3% that was set beforehand. On 58 measured first bands of closed shells, many with heavy atoms, G₀W₀ is off by a mean of 0.15 eV (1.3%) and at most 0.5 eV, which passes the limit of 3% that was set beforehand. Radicals' aren't checked.", "On 16 measured polarisabilities (of hydrides, halides, three metallocenes and OsO4), ωB97M-V is off by a mean of 0.31 Å³ (3.6%), which passes the limit of 6% that was set beforehand, as do its trends. It had no case like this one, so this counts as unchecked."], "vertical_ionisation_energy_eV": {"ωB97M-V": 9.73, "PBE0-D3(BJ)": 9.49, "r²SCAN-D4": 9.35, "B2GP-PLYP-D3(BJ)": 9.65, "CCSD(T)": 9.81}, "Hartree–Fock_orbitals_[binding_eV,kinetic_eV,electrons]": [[10.5, 23.5, 2, "moved to the ionisation energy"], [11.6, 28.1, 4], [13.2, 20.1, 2], [14.3, 26.6, 2], [14.6, 25.4, 4], [15.2, 23.5, 6], [16.5, 20.5, 2], [19.0, 21.3, 2], [25.0, 33.0, 4], [26.2, 28.1, 2], [206.7, 296.7, 2], [304.7, 435.9, 6]], "BEB_cross_section_Å²": {"10 eV": 0.0448, "12 eV": 0.463, "15 eV": 1.76, "20 eV": 5.37, "30 eV": 10.4, "50 eV": 14.2, "70 eV": 14.9, "100 eV": 14.2, "200 eV": 10.9, "500 eV": 6.26, "1000 eV": 3.76}, "its_peak": {"eV": 69, "Å²": 14.9}, "BEB_rate_coefficient_for_Maxwellian_electrons_m³_per_s": {"kT = 2 eV": {"value": 3e-16, "with_the_methods'_highest_and_lowest_ionisation_energies": [3e-16, 3.5e-16]}, "kT = 3 eV": {"value": 2.7e-15, "with_the_methods'_highest_and_lowest_ionisation_energies": [2.6e-15, 2.9e-15]}, "kT = 5 eV": {"value": 1.9e-14, "with_the_methods'_highest_and_lowest_ionisation_energies": [1.9e-14, 2e-14]}, "kT = 10 eV": {"value": 1e-13, "with_the_methods'_highest_and_lowest_ionisation_energies": [1e-13, 1e-13]}}, "on_G₀W₀'s_levels": {"G₀W₀_levels_[binding_eV,kinetic_eV,electrons,make-up]": [[10.0, 24.0, 2, "36% B 2p, 23% Si 3p"], [10.9, 28.7, 4, "66% C 2p"], [12.7, 20.7, 2, "46% H 1s, 40% B 2p"], [13.6, 27.3, 2, "58% C 2p, 40% H 1s"], [13.9, 25.9, 4, "58% C 2p, 38% H 1s"], [14.4, 23.8, 6, "56% C 2p, 34% H 1s"], [15.3, 21.0, 2, "41% C 2p, 24% H 1s"], [17.5, 21.9, 2, "37% B 2s, 29% H 1s"], [22.0, 33.8, 4, "51% C 2s, 37% H 1s"], [23.0, 28.1, 2, "48% C 2s, 32% H 1s"], [186.5, 296.3, 2, "99% B 1s", "DFT's"], [278.9, 435.5, 6, "99% C 1s", "DFT's"]], "BEB_cross_section_Å²": {"12 eV": 0.554, "15 eV": 2.25, "20 eV": 6.32, "30 eV": 11.8, "50 eV": 15.7, "70 eV": 16.2, "100 eV": 15.4, "200 eV": 11.8, "500 eV": 6.72, "1000 eV": 4.02}, "its_peak": {"eV": 67, "Å²": 16.3}, "BEB_rate_coefficient_for_Maxwellian_electrons_m³_per_s": {"kT = 2 eV": 3.5e-16, "kT = 3 eV": 3.2e-15, "kT = 5 eV": 2.2e-14, "kT = 10 eV": 1.2e-13}, "agreement": "Its first level, at 10.02 eV, is 3% above ωB97M-V's vertical ionisation energy. Its peak is 9% above that on Hartree–Fock's levels, and its rate at kT = 3 eV is 18% above theirs."}, "in_ωB97M-V": {"dipole_moment_D": 0.49, "mean_polarisability_Å³": 12.1}, "atoms_in_ωB97X-D3(BJ)_Å": "B 0.000 0.000 0.000; H -0.716 0.954 -0.155; H 0.795 0.078 0.899; C 1.145 -1.187 -2.636; Si -0.057 -1.590 -1.241; C 0.504 -3.167 -0.388; C -1.769 -1.854 -1.966; H 0.847 -0.276 -3.179; H 2.170 -1.040 -2.260; H 1.171 -2.017 -3.362; H -0.170 -3.439 0.441; H 0.520 -4.011 -1.097; H 1.517 -3.053 0.028; H -2.507 -2.087 -1.183; H -2.117 -0.952 -2.496; H -1.766 -2.690 -2.684", "run_times": ["ωB97X-D3(BJ) relaxations of a neutral species, with its vibrations, and its single points in four functionals and with spin–orbit coupling, and its ions at that structure, its Hartree–Fock orbitals and its dipole in small fields, in PySCF (16 atoms): 573 s on 4 vCPUs (AMD EPYC).", "ωB97X-D3(BJ) single points of a neutral and its cation, with the neutral's Hartree–Fock orbitals and G0W0 levels, in PySCF (16 atoms): 73 s on 4 vCPUs (AMD EPYC)."]}